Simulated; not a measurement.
{"formula": "FeInAlF6", "space_group": "C2", "property": "Bader charges", "method": {"name": "r²SCAN+U (U = 2.5 eV on Fe), with Bader's analysis of the density", "program": "our DFT code", "known_error": "In our tests on over 100 crystals, our DFT code's and VASP's mean charges of an element differed by 0.01 e in the median, and by about 0.3 e at most, in perchlorates, where our DFT code's match a calculation with all the electrons."}, "notes": ["A Bader charge is not an oxidation state: in a salt it's usually smaller, and in an alloy it also counts how the atoms share the space.", "Our own script averages the atoms' charges, and gives any maximum of the density on a bond between two like atoms of a non-metal or metalloid to those atoms.", "The remaining notes are on the crystal's structure and ground state.", "The crystal's structure is within 0.1 Å of space group P312.", "In our tests on five chlorides and bromides, the gap in r²SCAN with a U was up to 1.5 eV too narrow. We have tested no fluoride, whose gap may be several eV too narrow.", "r²SCAN+U can choose the wrong magnetic order, or give one to a crystal that really has none.", "With a U, an order of the d orbitals can distort a crystal far more than it really does."], "caution": "The crystal's structure or ground state is in some doubt; see the notes after the results.", "values": {"mean_charges_e": {"Fe": 1.6, "In": 0.99, "Al": 2.63, "F": -0.87}, "mean_basin_volumes_Å3": {"Fe": 10.3, "In": 31.2, "Al": 3.0, "F": 15.5}}, "structure": {"cell": {"a": 5.262, "b": 9.136, "c": 5.896, "beta": 90.12}, "sites": [["Fe", "2a", 0, 0, 0], ["In", "2b", 0, 0.6645, 0.5], ["Al", "2a", 0, 0.3332, 0], ["F", "4c", 0.1213, 0.1843, 0.8263], ["F", "4c", 0.1562, 0.4676, 0.8233], ["F", "4c", 0.212, 0.8442, 0.8296]], "relaxed_in": "r²SCAN+U (U = 2.5 eV on Fe)", "starting_structure": "a calculated one from the Alexandria database"}, "ground_state": {"method": "r²SCAN+U", "program": "our DFT code", "energy_above_hull_meV_per_atom": 55, "magnetic_order": "ferromagnetic", "kind_of_order_is_decided_in_this_method": false}, "notes_on_the_results": {"notes": ["The basins leave out 3% of the cell, where the density is under 0.001 electrons per bohr³.", "The remaining notes are on the crystal's structure and ground state.", "The crystal's relaxation began in space group P312 with 9 atoms in the primitive cell, and didn't keep that symmetry.", "The magnetic order is undecided, since the lowest states are too close to rank with confidence.", "The gap depends on the order: in r²SCAN+U and on the same k-points, another state, with opposed spins and no net moment, has a gap that is 0.06 eV wider."]}, "run_times": {"this_property": ["Our DFT code, r²SCAN+U single point with Bader charges (9 atoms, 288 k-points, spin-polarised): 43 s on 16 vCPUs (AMD EPYC)."]}}